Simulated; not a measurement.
{"formula": "Ba2RhZnN", "space_group": "P4/mmm", "property": "relaxed structure and formation energy", "method": {"name": "r²SCAN+rVV10", "program": "dft"}, "notes": ["A learned potential took the relaxation's first steps, and DFT finished it. No distortion of lower symmetry was looked for, except any that an order of spins or orbitals brings, so the crystal may be unstable against one.", "The hull is built from a list of measured and predicted phases of these elements, in the same method. Most of those were relaxed by a learned potential and then loosely by DFT, which in a few left the potential's cell as it was.", "In our tests the cohesive energies of 22 transition metals missed by 0.4 eV per atom on average, and a compound carries its elements' errors in proportion.", "The states at the Fermi level are averaged over about 0.1 eV.", "The formation energy is relative to bcc Ba, fcc Rh, hcp Zn and N₂ molecules.", "Our list of phases has no other structure of this formula, so none was compared."], "values": {"formation_energy_eV_per_atom": -0.453, "energy_above_hull_meV_per_atom": 103, "cohesive_energy_eV_per_atom": 3.8, "band_gap_eV": 0.0, "states_at_fermi_level_per_eV_per_atom": 0.44, "unenhanced_sommerfeld_coefficient_mJ_per_K2_per_mol_of_atoms": 1.04, "density_g_per_cm3": 6.11, "volume_Å3_per_atom": 24.84, "magnetic_order": "none", "dimensions_of_bonding": 3, "is_polar": false, "nearest_neighbours_Å": {"Rh–N": 1.89, "Ba–N": 2.86, "Ba–Zn": 3.43}, "neighbours": {"Ba": "2 N at 2.86 Å (180° apart), 4 Rh at 3.43 Å and 4 Zn at 3.43 Å", "Rh": "2 N at 1.89 Å (180° apart) and 8 Ba at 3.43 Å", "Zn": "8 Ba at 3.43 Å", "N": "2 Rh at 1.89 Å (180° apart) and 4 Ba at 2.86 Å [NRh₂Ba₄ octahedron]"}, "shortest_distances_of_other_pairs_Å": {"Ba–Ba": 3.79, "Rh–Rh": 3.79, "Zn–Zn": 3.79}, "lowest_mixture_of_other_formulas": [{"formula": "Ba2N", "space_group": "R-3m", "share_of_atoms": 0.465, "formation_energy_eV_per_atom": -0.637, "structure_is_from": "the Materials Project"}, {"formula": "Rh3Zn4", "space_group": "R-3", "share_of_atoms": 0.315, "formation_energy_eV_per_atom": -0.449, "structure_is_from": "Alexandria"}, {"formula": "Ba5Rh3N3", "space_group": "P-62m", "share_of_atoms": 0.165, "formation_energy_eV_per_atom": -0.585, "structure_is_by_analogy": true}, {"formula": "Ba3Rh4Zn4", "space_group": "I-43m", "share_of_atoms": 0.055, "formation_energy_eV_per_atom": -0.399, "structure_is_from": "OQMD"}], "energy_above_that_mixture_meV_per_atom": 103}, "structure": {"cell": {"a": 5.725, "c": 3.789}, "sites": [["Ba", "2e", 0, 0.5, 0.5], ["Rh", "1a", 0, 0, 0], ["Zn", "1c", 0.5, 0.5, 0], ["N", "1b", 0, 0, 0.5]], "relaxed_in": "r²SCAN+rVV10", "before_relaxation": {"source": "a calculated one from the Alexandria database", "space_group": "P4/mmm", "cell": {"a": 5.828, "c": 3.842}, "sites": [["Ba", "2e", 0, 0.5, 0.5], ["Rh", "1a", 0, 0, 0], ["Zn", "1c", 0.5, 0.5, 0], ["N", "1b", 0, 0, 0.5]]}}, "notes_on_the_results": {"notes": ["No lower state came from starting with parallel or opposed spins."], "on_the_method": {"known_error": "On compounds with a large volume per atom in our tests, it missed measured formation enthalpies by 0.06 eV per atom and volumes by 1.7% on average. Its competing phases and elements may have used any of our builds. Put on one zero, their energies agreed within 0.13 meV per atom in nine of ten, but about one magnetic run in fifty ended in another state."}}, "run_times": {"relaxation_and_ground_state": ["The learned potential PET-MAD, first guess at the structure, which DFT may not use (5 atoms): 12 s on 4 vCPUs (Intel Xeon).", "r²SCAN+rVV10 single point, 12 runs: from 8 s (5 atoms, 300 k-points, light settings) to 27 s (10 atoms, 150 k-points, spin-polarised, light settings) on 4 vCPUs (AMD EPYC), summing to 2.8 min.", "r²SCAN+rVV10 single point (10 atoms, 160 k-points, spin-polarised, light settings): 11 s on 16 vCPUs (AMD EPYC).", "r²SCAN+rVV10 relaxation (5 atoms, 300 k-points, 5 steps): 14 s on 4 vCPUs (AMD EPYC).", "r²SCAN+rVV10 single point with band energies (5 atoms, 350 k-points, bands at 165 k-points): 15 s on 4 vCPUs (AMD EPYC).", "Together these used 17 vCPU-minutes."]}}